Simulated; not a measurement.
{"formula": "NH4MnAs3S6", "space_group": "R3", "property": "band gap", "method": {"name": "HSE06, without phonons or spin–orbit coupling", "program": "dft", "known_error": "In our tests on eight chalcogenides of divalent manganese, HSE06 missed the measured gap by 0.3 eV on average, and was about 1 eV too narrow in the one oxide."}, "notes": ["Whether the gap is direct is judged in the zone of the magnetic cell, which is twice as large as the crystal's primitive cell and folds its bands.", "Excitations within a partly filled d shell can absorb light far below this gap.", "The remaining notes are on the crystal's structure and ground state.", "r²SCAN can choose the wrong magnetic order, or give one to a crystal that really has none."], "values": {"band_gap_eV": 2.9, "gap_type": "indirect, but nearly direct", "least_direct_gap_eV": 2.93}, "measured": ["Measured: band gap 2.08 eV (optical absorption edge)."], "structure": {"cell": {"a": 9.262, "c": 11.117}, "sites": [["N", "3a", 0, 0, 0], ["H", "3a", 0, 0, 0.0922], ["H", "9b", 0.0488, 0.1214, 0.9707], ["Mn", "3a", 0, 0, 0.3807], ["As", "9b", 0.15, 0.4415, 0.3285], ["S", "9b", 0.0454, 0.8108, 0.5488], ["S", "9b", 0.1305, 0.4156, 0.9282]], "relaxed_in": "r²SCAN", "starting_structure": "a measured one from the Crystallography Open Database"}, "ground_state": {"method": "r²SCAN", "program": "dft", "energy_above_hull_meV_per_atom": 0, "band_gap_eV": 2.06, "magnetic_order": "antiferromagnetic"}, "run_times": {"this_property": ["HSE06 single point with band energies (30 atoms, 18 k-points, bands at 8 k-points, spin-polarised): 1.9 min on 32 vCPUs (AMD EPYC)."]}}